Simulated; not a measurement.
{"defect": "interstitial O", "place": "8.4 Å into the Si₀.₇₅Ge₀.₂₅ from interface 1, strained Si₀.₇₅Ge₀.₂₅(110) under nitrided SiO₂", "stack": "nitrided SiO₂ on strained Si₀.₇₅Ge₀.₂₅(110)", "series": ["interstitial O beside site 66 in a stack of nitrided SiO₂ on Si(110), and in stacks of the same bonding, by the channel's share of Ge"], "model": "The clean cell has 235 atoms and is 10.9 × 11.5 Å in the plane. It repeats 19 Å of Si₀.₇₅Ge₀.₂₅ and 13 Å of amorphous SiO₂, with no vacuum. In the plane the Si₀.₇₅Ge₀.₂₅ has r²SCAN's lattice constant of Si (a = 5.444 Å). The alloy has its share of Ge in each plane, at random, but its atoms that bond to the film's anions are all Si, and so are those that bear H. Its band edges are those of a 16-atom cell, which in r²SCAN lay within 0.06 eV (about 10% of the gap) of the mean of six random 64-atom ones. The film is one small, fully bonded network of about 2.3 g/cm³, which stands in for the glass. It has five N atoms near interface 1 and three near interface 2, but its band edges and permittivity are taken as the pure oxide's. The channel's atoms with one, two and three bonds to O or N number 11, 0 and 0 at interface 1, and 10, 0 and 1 at interface 2. The cell has the bonds of a model of nitrided SiO₂ on Si(110). That is one of 48 networks that were annealed by switching bonds under a model of springs, with four H atoms on chosen sorts of site. The learned potential PET-MAD relaxed the lowest, and r²SCAN chose among eight for a low energy, a clean gap, a small field in the channel and a usual density. The cell was aged until 47 anneals and pushes with PET-MAD proposed nothing that r²SCAN put 0.01 eV lower. r²SCAN then relaxed its atoms and its period. A real interface has many local structures, and this is only one.", "method": "Plane-wave PAW DFT in our DFT code, with waves that fade out about a cutoff of 510 eV and end at 561, the one k-point (¼, ¼, ¼) and 0.01 eV of Gaussian smearing. The meta-GGA r²SCAN and the screened hybrid HSE06 each relaxed all the atoms, at a fixed lattice. The learned potential PET-MAD, which knows no charge, relaxed 68 starts near this site and proposed 32 forms. Rough neutral single points, and then the relaxed states' orbitals, suggested which charges could be stable with the Fermi level between about -0.3 and 1.1 eV on HSE06's scale below. No charge past ±4 was tried, nor past ±2 in a cell that differs from the clean one only by an O atom or an added H. r²SCAN relaxed the likeliest forms, and some that were built by rule, with the charge +1, 0 or −2. In each charge that it held, it also relaxed any new form among the lowest two that another learned potential found from those forms and 32 or more distortions. That search had two rounds, whose starts and forms are counted together, repeats included. The second had more and other distortions, and handed up to twice as many forms to r²SCAN. HSE06 relaxed the lowest of them and further starts, with the charge +1 or 0. Each charge's lowest state was then solved again, in every functional, with a free spin and a search for lower electronic states. A charge counts only if it stays at the defect. Its periodic images are removed by this study's own solution of Komsa and Pasquarello's model, with a Gaussian charge and a fitted dipole between layers of calculated permittivity, lined up at the far atoms. As a check, HSE06 relaxed each state again in a cell of twice the area, without that search. A layer's band edges are calculated apart, in the same functional on a k-mesh, and lined up by the potential at its inner atoms. They are the bulk material's, and lack a thin layer's confinement, though a monolayer's are those of the lone sheet. A crystal's have r²SCAN's shift from spin–orbit coupling, which nothing else has, and a glass's lie in the tails of its bands. No energy has vibrations or temperature.", "known_errors": "Against 10 measured levels of dangling bonds at Si and SiC under SiO₂, HSE06 was 0.58 eV off on average (28% of the gap). That failed our check, as it did no better between like cases than predicting no change. On Si its +1/0 levels were on average 0.31 eV too low (28%), and its 0/−1 levels 0.13 eV too high (12%). On SiC those of a C adatom over a second-layer C, which may not be the measured centre, were 2.01 eV too high (62%). Against 46 measured levels of main-group defects in bulk crystals, placed in the middle of such stacks' channels, HSE06 gave a value for 43, and was 0.13 eV off on average (7% of the gap). That missed our marks, but beat predicting no change between like cases. Against 24 measured levels of transition metals placed likewise, HSE06 was 0.18 eV off on average (13% of the gap). That passed our check. Against 9 measured levels in insulators, which are less surely assigned, HSE06 gave a value for 7, and was 0.54 eV off on average (8% of the insulator's calculated gap), mostly too low. That missed our marks, but beat predicting no change between like cases. Against 36 measured valence offsets at insulators, HSE06 was 0.73 eV off on average (36% of their size), mostly too low. That missed our marks, but beat predicting no change between like cases. HSE06's isotropic hyperfine couplings were a median of 22% from 9 measured ones. That missed our marks, but beat predicting no change between like cases. A 4×4 k-mesh moved r²SCAN's formation energies of seven defects by up to 0.03 eV (about 1%) in a stack on Si that is 12 Å wide, and a Si vacancy's by 0.18 eV (about 5%) in one of 11 Å. The search for forms had one round unless the method says two, and it can miss a lower one, above all in a glass. After one round, a harder search put some charge over 0.1 eV lower in r²SCAN in 18 of 70 random defects, by 0.55 eV on average (19% of those formation energies) and up to 1.3. After two, a third round did so in 8 of 50 others, by 0.47 eV on average (23% of those formation energies) and up to 1.0. A state with fewer than two unpaired electrons had our DFT code's light search for lower electronic states, and its standard one lowered none of 180 such states. In 139 defects, VASP's r²SCAN levels on the same structures differed by 0.02 eV on average (0.8% of the first layer's HSE06 gap).", "notes": ["None of the other charges that were tried gave HSE06 a deep level in that range. This cell can't show a shallow level."], "conventions": "Edges, levels and orbitals count from each functional's own valence edge of Si₀.₇₅Ge₀.₂₅, where that layer comes nearest to the defect. A formation energy has the Fermi level there, and exchanges atoms with O₂ molecules. Atoms keep their numbers in the clean stack. The near atoms' places count from the defect's centre, with z across the layers. Each is at its periodic image nearest that, so a bond may cross the cell's edge. An IAO charge is an atom's charge in our DFT code's intrinsic atomic orbitals.", "band_edges_eV": {"HSE06": {"Si₀.₇₅Ge₀.₂₅": {"valence": 0.0, "conduction": 0.9}, "amorphous SiO₂": {"valence": -3.76, "conduction": 3.71}}, "HISS": {"Si₀.₇₅Ge₀.₂₅": {"valence": 0.0, "conduction": 1.16}, "amorphous SiO₂": {"valence": -4.25, "conduction": 4.3}}, "TASK": {"Si₀.₇₅Ge₀.₂₅": {"valence": 0.0, "conduction": 0.82}, "amorphous SiO₂": {"valence": -3.54, "conduction": 4.95}}, "r²SCAN": {"Si₀.₇₅Ge₀.₂₅": {"valence": 0.0, "conduction": 0.55}, "amorphous SiO₂": {"valence": -3.17, "conduction": 3.2}}, "G₀W₀ from HSE06, in the bulk crystal, on HSE06's scale, with no like correction to the defect's levels": {"known_error": "G₀W₀'s edges aren't shown to be better than the hybrids'. It has no vertex terms or vibrations, its gap of Si is 1.41 eV, or 26% over the 1.12 measured at room temperature, and a start from r²SCAN made seven crystals' gaps 6 to 15% narrower.", "Si₀.₇₅Ge₀.₂₅": {"valence": -0.55, "conduction": 0.61}}}, "lowest held charges as the Fermi level rises through the gap of Si₀.₇₅Ge₀.₂₅": {"HSE06": ["0"], "HISS": ["0"], "TASK": ["0"], "r²SCAN": ["0"]}, "charge_states": [{"charge": "0", "formation_energy_eV": {"HSE06": -2.35, "HISS": -2.61, "r²SCAN": -2.53}, "in_HSE06": {"net_spin_moment_mu_B": 0, "atoms": [{"atom": "O236", "bonds_angstrom": {"Si66": 1.613, "Si68": 1.618}, "bond_angles_degrees": [150.2], "iao_charge": -0.92}, {"atom": "Si66", "bonds_angstrom": {"O236": 1.613, "Ge72": 2.342, "Ge78": 2.364, "Ge55": 2.364}, "bond_angles_degrees": [90.5, 106.0, 112.1, 113.7, 115.6, 116.1], "iao_charge": 0.62, "iao_charge_in_the_clean_stack": 0.07}, {"atom": "Si68", "bonds_angstrom": {"O236": 1.618, "Si67": 2.302, "Si76": 2.322, "Si60": 2.328}, "bond_angles_degrees": [95.2, 99.4, 113.0, 113.8, 114.0, 118.6], "iao_charge": 0.55, "iao_charge_in_the_clean_stack": -0.01}], "new_bonds_angstrom": {"Si66–O236": 1.61, "Si68–O236": 1.62}, "broken_bonds_angstrom": {"Si66–Si68": 3.12}, "largest_move_of_a_host_atom_angstrom": {"within 5 Å": 0.43, "beyond": 0.1}, "included_correction_for_periodic_images_eV": 0.0, "near_atoms_angstrom": {"O236": [0.0, 0.0, 0.0], "Si66": [-1.23, -1.04, -0.12], "Si68": [0.57, 1.51, -0.08], "Ge72": [0.27, -2.84, -0.09], "Si76": [1.76, 1.39, 1.92], "Si60": [1.75, 1.37, -2.08], "Ge78": [-2.52, -0.75, 1.83], "Si67": [-1.09, 3.1, -0.08], "Ge55": [-2.45, -0.74, -2.12], "Ge81": [2.99, -0.65, 1.89], "Si82": [1.65, -2.64, 1.84], "Ge58": [3.01, -0.66, -2.04], "Si50": [1.66, -2.63, -2.03], "Ge87": [-0.98, -0.69, 3.73], "Si96": [0.35, 1.31, 3.78], "Si48": [0.32, 1.24, -3.96], "Si39": [-1.02, -0.7, -4.06]}}, "change of HSE06's formation energy in a cell of twice the area, eV": -0.03, "higher_forms_without_the_electronic_search": {"r²SCAN": [{"eV_higher": 0.06, "net_spin_moment_mu_B": 0, "new_bonds_angstrom": {"Si67–O236": 1.62, "Si68–O236": 1.62}, "broken_bonds_angstrom": {"Si67–Si68": 3.13}}, {"eV_higher": 0.55, "net_spin_moment_mu_B": 0, "new_bonds_angstrom": {"Si66–O236": 1.61, "Ge78–O236": 1.78}, "broken_bonds_angstrom": {"Si66–Ge78": 3.23}}, {"eV_higher": 0.8, "net_spin_moment_mu_B": 0, "new_bonds_angstrom": {"Si66–O236": 1.61, "Ge72–O236": 1.78}, "broken_bonds_angstrom": {"Si66–Ge72": 3.2}}, {"eV_higher": 2.82, "net_spin_moment_mu_B": 0, "new_bonds_angstrom": {"Si57–O236": 1.73, "Si66–O236": 1.7}}]}}], "to_add_to_HSE06's_formation_energies_eV": {"with O from amorphous SiO₂ that is in equilibrium with the element Si": 4.29}, "charges_tried_and_not_held": {"HSE06": {"+1": "a hole lay in the stack's own filled states, wholly or in part"}, "r²SCAN": {"+1": "a hole lay in the stack's own filled states, wholly or in part"}}, "agreement_of_the_functionals": {"formation_energies_of_one_sign": "1 of 1"}, "run_times": ["r²SCAN relaxation in our DFT code (235 atoms): 61 s on 16 vCPUs (AMD EPYC).", "search of the defect's forms with the learned potential PET-MAD, 2 runs (236 atoms): 325 to 335 s each on 16 vCPUs (AMD EPYC).", "r²SCAN single point with a search for lower states in our DFT code (235 atoms): 123 s on 16 vCPUs (AMD EPYC).", "r²SCAN rough single points on the proposed forms in our DFT code, 5 runs (236 atoms): 115 to 146 s each on 16 vCPUs (AMD EPYC 9755, Intel Xeon 6975P-C).", "r²SCAN relaxation in our DFT code, 14 runs (236 atoms): 10 to 16 s each on one H100.", "relaxations with a learned potential, and not DFT, 2 runs (236 atoms): 8 to 11 s each on one shared H100.", "r²SCAN single point with a search for lower states in our DFT code (236 atoms): 12 s on one H100.", "HSE06 relaxation in our DFT code (235 atoms): 268 s on 16 vCPUs (AMD EPYC).", "HSE06 single point with a search for lower states in our DFT code (235 atoms): 37 s on one H200.", "HSE06 relaxation in our DFT code, 3 runs (236 to 471 atoms): 15 to 38 s each on one H100.", "HSE06 single point with a search for lower states in our DFT code (236 atoms): 34 s on one H100.", "HISS single point with a search for lower states in our DFT code (236 atoms): 49 s on one H100.", "HISS single point with a search for lower states in our DFT code (235 atoms): 57 s on one H200.", "TASK single point with a search for lower states in our DFT code (236 atoms): 12 s on one H100.", "TASK single point with a search for lower states in our DFT code (235 atoms): 108 s on 16 vCPUs (AMD EPYC).", "HSE06 relaxation in our DFT code (470 atoms): 32 s on one H200."]}